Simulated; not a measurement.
{"formula": "Sc6Ru5Sb", "space_group": "Immm", "property": "orbital make-up of the electronic states", "method": {"name": "r²SCAN, with Löwdin's projections of the states", "program": "our DFT code", "known_error": "In our tests on 61 crystals, our DFT code and VASP agreed within 0.05 eV on a centre and 1 point on a share nine times in ten, but another choice of orbitals often changes a share by 10 to 60% of itself, and typically moves a centre by 0.1 eV, or by 0.3 for an early metal's d and 0.7 for a metal's p."}, "notes": ["Our DFT code projects the states on free atoms' orbitals, made orthogonal by Löwdin's method, and our own script averages over energy, so counts and shares are approximate.", "A shell's centre is the mean energy of the middle 80% of its filled states, over all its element's atoms, and its marks are the means around their 10% and 90% points. Its count includes its share of the bonds, so a formally empty shell has one too.", "Energies are from the Fermi level, and states are counted down to −12 eV, or −17 for Sc 3d, Sb 5s and Sb 5p. A shell may have gaps between its marks, so its centre is a mean and needn't be a level. Weight in a distant band can pull a mark far out, and the centre too.", "Densities of states are of both spins, and are converged to about 5%, except beside narrow peaks and in dips. Those at the Fermi level are averaged over about 0.1 eV, so beside a steep edge they take in its tail.", "The rest of the states lies in shells that aren't named, such as most elements' outer s, or in no orbital, as between the atoms. Most metals' empty p shells aren't projected on, so their neighbours' counts and shares take in part of that weight.", "The d shell of Sc is wide enough to take in part of the neighbours' states, so its weight in the filled states and at the Fermi level can be too high.", "These states are calculated without spin–orbit coupling, which would split Sb 5p."], "structure": {"cell": {"a": 4.551, "b": 6.655, "c": 13.619}, "sites": [["Sc", "4g", 0, 0.2242, 0], ["Sc", "8l", 0, 0.263, 0.3259], ["Ru", "2b", 0, 0.5, 0.5], ["Ru", "4i", 0, 0, 0.1682], ["Ru", "4j", 0.5, 0, 0.3387], ["Sb", "2c", 0.5, 0.5, 0]], "relaxed_in": "r²SCAN", "starting_structure": "a calculated one from the Alexandria database"}, "values": {"filled_shells": {"Sc 3d": {"electrons_per_atom": 1.8, "centre_eV": -2.09, "lower_mark_eV": -3.8, "upper_mark_eV": -0.6}, "Ru 4d": {"electrons_per_atom": 7.5, "centre_eV": -1.96, "lower_mark_eV": -3.2, "upper_mark_eV": -0.9}, "Sb 5s": {"electrons_per_atom": 1.5, "centre_eV": -10.6, "lower_mark_eV": -10.8, "upper_mark_eV": -6.7}, "Sb 5p": {"electrons_per_atom": 3.7, "centre_eV": -3.96, "lower_mark_eV": -5.3, "upper_mark_eV": -1.3}}, "states_at_the_fermi_level_per_eV_per_atom": 0.33, "mean_states_per_eV_per_atom_in_ranges_from_the_fermi_level": {"−1.5 to 0 eV": 0.97, "−0.3 to 0 eV": 0.34, "0 to 0.3 eV": 0.41, "0 to 1.5 eV": 0.49}, "shares_at_the_fermi_level_percent": {"Sc 3d": 37, "Ru 4d": 32, "Sb 5p": 6, "the rest": 25}, "states_at_the_fermi_level_per_eV_per_atom_of_its_element": {"Sc 3d": 0.24, "Ru 4d": 0.25, "Sb 5s": 0.018, "Sb 5p": 0.25}}, "ground_state": {"method": "r²SCAN", "program": "our DFT code", "energy_above_hull_meV_per_atom": 0, "magnetic_order": "none"}, "notes_on_the_results": {"notes": ["Within 1.5 eV of the Fermi level the density of states, per eV and atom and averaged over about 0.1 eV, is highest (1.68) at the lower end of that range. Within 1.5 eV of the Fermi level it is lowest (0.14) at +0.65 eV."]}, "run_times": {"this_property": ["Our DFT code, r²SCAN single point with density of states (12 atoms, 8×8×8 k-mesh, 15×15×15 k-mesh for the density of states): 56 s on 16 vCPUs (AMD EPYC)."]}}